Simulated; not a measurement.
{"formula": "Hg2IrF8", "space_group": "C2/m", "property": "magnetic ordering temperature, exchange couplings and magnons", "method": {"name": "r²SCAN fit to collinear orders' energies, with a classical Monte Carlo", "program": "The DFT code and UppASD 6.0.2", "known_error": "On insulators in our tests, it came within a quarter of the measured ordering temperature for 8 of 17, and was mostly too high."}, "notes": ["These values belong to the calculated collinear order, which may well not be the real one, and another order would have others.", "The couplings are from the energies of collinear orders, with the relaxed crystal held. 10 runs were made, in cells of up to 22 atoms. The k-meshes have 60 to 72 points.", "They are fitted to E = −Σ J e·e over pairs of unit vectors, so a positive J favours parallel spins. There are 5 couplings, out to 8.8 Å, which take in those of longer bonds. The fit has no separate term for one bond within that reach, at 8.55 Å, so its coupling is either missing or taken in by others. They have as many terms as there are energies, so nothing tests the fit.", "The Curie–Weiss temperature is much rougher than an ordering temperature, and can have the wrong sign where couplings compete.", "A coupling's neighbours are the number of such pairs that an atom of its first site has, on average.", "With the same couplings, quantum spins S would have mean-field and Curie–Weiss temperatures (S + 1)/S times as large as these classical ones.", "The values leave out spin–orbit coupling.", "The remaining notes are on the crystal's structure and ground state.", "The magnetic orders were compared without spin–orbit coupling, which is strong on Ir, and can change which is lowest.", "r²SCAN can choose the wrong magnetic order, or give one to a crystal that really has none."], "caution": "The crystal's structure or ground state is in some doubt; see the notes after the results.", "values": {"curie_temperature_K": 2.2, "mean_field_temperature_K": 3.6, "curie_weiss_temperature_K": 3.6, "model_keeps_the_order": true, "magnon_bandwidth_meV": 3.8, "spin_wave_stiffness_meV_Å2": 6.6, "exchange_stiffness_pJ_per_m": 0.02, "mean_spins_with_what_they_induce_μB": {"Ir": 1.0}, "chief_couplings": [{"pair": "Ir–Ir", "distance_Å": 4.63, "neighbours": 2, "J_meV": 0.33}, {"pair": "Ir–Ir", "distance_Å": 6.06, "neighbours": 4, "J_meV": 0.07}, {"pair": "Ir–Ir", "distance_Å": 6.58, "neighbours": 4, "J_meV": -0.01}, {"pair": "Ir–Ir", "distance_Å": 7.45, "neighbours": 2, "J_meV": 0.0}, {"pair": "Ir–Ir", "distance_Å": 8.77, "neighbours": 4, "J_meV": 0.0}]}, "structure": {"cell": {"a": 9.57, "b": 7.445, "c": 4.633, "beta": 109.65}, "sites": [["Hg", "4i", 0.3431, 0, 0.6385], ["Ir", "2a", 0, 0, 0], ["F", "4i", 0.121, 0, 0.7455], ["F", "4i", 0.41, 0, 0.1897], ["F", "8j", 0.1398, 0.1737, 0.2583]], "relaxed_in": "r²SCAN", "starting_structure": "a calculated one from the Alexandria database"}, "ground_state": {"method": "r²SCAN", "program": "dft", "energy_above_hull_meV_per_atom": 2, "magnetic_order": "ferromagnetic", "kind_of_order_is_decided_in_this_method": false}, "notes_on_the_results": {"notes": ["All of one atom's couplings add up to: Ir +0.93 meV.", "In the model this order is stable against every small turn, so no spiral, canting or other order lies lower.", "The magnons are from linear spin-wave theory without anisotropy. Their stiffness is the geometric mean of three principal values that run from 4.1 to 15 meV Å².", "The remaining notes are on the crystal's structure and ground state.", "The magnetic order is undecided, since the lowest states are too close to rank with confidence.", "Without a U, the gap in r²SCAN of a compound with moments on an open d shell can be several times too narrow."]}, "run_times": {"this_property": ["r²SCAN single point, 10 runs (22 atoms, spin-polarised): from 11 s (64 k-points) to 39 s (72 k-points) on 16 vCPUs, summing to 3.3 min.", "UppASD, classical Heisenberg Monte Carlo temperature scan with the model's ground state and spin waves (1 spin and 8 couplings per cell, supercells of some thousands of spins): 24 s on 16 vCPUs (AMD EPYC).", "Together these used 59 vCPU-minutes."]}}